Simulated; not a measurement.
{"formula": "CuF2", "space_group": "Pnma", "property": "electric field gradients and quadrupole couplings", "method": {"name": "r²SCAN+U (U = 3 eV on Cu)", "program": "dft", "known_error": "In our tests on 74 crystals, none a known magnet or with a U, 83 quadrupole couplings lay typically 10% from the measured ones, but small ones can be far off, and in four salts with nearly degenerate d orbitals Fe's Mössbauer splittings were mostly 1.6 to 3 times too large."}, "notes": ["The gradients are for atoms at rest. Vzz is the tensor's principal value of largest size. A coupling is the size of eQVzz/h, for the isotope's tabulated quadrupole moment Q (Stone, IAEA, INDC(NDS)-0833, 2021). A site's number counts its element's sites in the structure's order.", "The gradients are those of the magnetic state, whose order, uneven filling of the orbitals or slight distortion can give a site a gradient or an asymmetry that the structure's symmetry forbids. Where it makes a site's atoms differ, the largest is given. An NQR line leaves out the hyperfine field of that order, which would split it.", "The remaining notes are on the crystal's structure and ground state.", "In our tests on five chlorides and bromides, the gap in r²SCAN with a U was up to 1.5 eV too narrow. We have tested no fluoride, whose gap may be several eV too narrow.", "r²SCAN+U can choose the wrong magnetic order, or give one to a crystal that really has none."], "caution": "Some of these results are doubtful; see the notes after them.", "structure": {"cell": {"a": 9.432, "b": 3.283, "c": 4.54}, "sites": [["Cu", "4c", 0.1317, 0.25, 0.0718], ["F", "4c", 0.2603, 0.25, 0.3847], ["F", "4c", 0.49, 0.25, 0.7233]], "relaxed_in": "r²SCAN+U (U = 3 eV on Cu)", "starting_structure": "a calculated one from the Open Quantum Materials Database"}, "values": {"sites": {"Cu": {"Vzz_1e21_V_per_m2": 26.1, "asymmetry": 0.23, "Vzz_axis": "towards a neighbouring F", "isotope": "63Cu", "quadrupole_coupling_size_MHz": 139, "highest_NQR_line_MHz": 69.9}, "F1": {"Vzz_1e21_V_per_m2": -9.62, "asymmetry": 0.93}, "F2": {"Vzz_1e21_V_per_m2": 6.04, "asymmetry": 0.79}}}, "ground_state": {"method": "r²SCAN+U", "program": "dft", "energy_above_hull_meV_per_atom": 54, "magnetic_order": "antiferromagnetic"}, "notes_on_the_results": {"notes": ["By Löwdin's projections, Cu's d orbitals hold 9.15 electrons, and dxy + dx²−y² − (dxz + dyz)/2 − dz² is +0.80, with z along the axis of Vzz. These counts move charge from anions to cations, so they compare only between sites with like neighbours, and to about 0.03 electron. A positive imbalance makes Vzz more positive, but uneven p orbitals, which aren't counted, often outweigh it.", "Where the asymmetry is near 1, Vzz's sign and axis say little.", "The remaining notes are on the crystal's structure and ground state.", "The crystal lies 54 meV per atom above another structure of this formula, a measured one (COD 1533167) in space group P2_1/c.", "The electrons with a U may settle in several states, and this is the lowest that a search found in this cell."]}, "run_times": {"this_property": ["r²SCAN+U single point with electric field gradients (12 atoms, 270 k-points, spin-polarised): 79 s on 4 vCPUs (Intel Xeon).", "r²SCAN+U single point (12 atoms, 270 k-points, spin-polarised): 2.2 min on 4 vCPUs (Intel Xeon).", "Together these used 14 vCPU-minutes."]}}